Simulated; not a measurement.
{"formula": "C4H8O2S2", "space_group": "P2_1/c", "property": "electric field gradients and quadrupole couplings", "method": {"name": "r²SCAN+rVV10", "program": "dft", "known_error": "In our tests on 74 crystals, 83 quadrupole couplings of various elements lay typically 10% from the measured ones, and within 25% four times in five, though small ones can be far off."}, "notes": ["The gradients are for atoms at rest. Vzz is the tensor's principal value of largest size. A coupling is the size of eQVzz/h, for the isotope's tabulated quadrupole moment Q (Stone, IAEA, INDC(NDS)-0833, 2021). A site's number counts its element's sites in the structure's order.", "Our tests had no ²H. Where water or a CH₃, NH₃ or NH₄ group turns, a measured coupling is an average, and can be far smaller.", "The remaining notes are on the crystal's structure and ground state.", "In a crystal of molecules, the gap in r²SCAN+rVV10 was typically 35 to 45% narrower than by G₀W₀ in our tests."], "structure": {"cell": {"a": 6.244, "b": 6.312, "c": 8.949, "beta": 119.26}, "sites": [["C", "4e", 0.1211, 0.2221, 0.0605], ["C", "4e", 0.2752, 0.0258, 0.1379], ["H", "4e", 0.1115, 0.2309, 0.4398], ["H", "4e", 0.1903, 0.1461, 0.6509], ["H", "4e", 0.2591, 0.5368, 0.7459], ["H", "4e", 0.4677, 0.0596, 0.1788], ["O", "4e", 0.1791, 0.593, 0.326], ["S", "4e", 0.1938, 0.6893, 0.4852]], "relaxed_in": "r²SCAN+rVV10", "starting_structure": "a measured one from the Crystallography Open Database"}, "values": {"sites": {"C1": {"Vzz_1e21_V_per_m2": 2.13, "asymmetry": 0.61}, "C2": {"Vzz_1e21_V_per_m2": 2.05, "asymmetry": 0.59}, "H1": {"Vzz_1e21_V_per_m2": 2.64, "asymmetry": 0.03, "isotope": "2H", "quadrupole_coupling_size_MHz": 0.182, "highest_NQR_line_MHz": 0.138}, "H2": {"Vzz_1e21_V_per_m2": 2.64, "asymmetry": 0.05, "isotope": "2H", "quadrupole_coupling_size_MHz": 0.182, "highest_NQR_line_MHz": 0.139}, "H3": {"Vzz_1e21_V_per_m2": 2.71, "asymmetry": 0.03, "isotope": "2H", "quadrupole_coupling_size_MHz": 0.187, "highest_NQR_line_MHz": 0.142}, "H4": {"Vzz_1e21_V_per_m2": 2.57, "asymmetry": 0.05, "isotope": "2H", "quadrupole_coupling_size_MHz": 0.178, "highest_NQR_line_MHz": 0.136}, "O": {"Vzz_1e21_V_per_m2": 16.4, "asymmetry": 0.24, "Vzz_axis": "towards a neighbouring S", "isotope": "17O", "quadrupole_coupling_size_MHz": 10.1, "highest_NQR_line_MHz": 3.0}, "S": {"Vzz_1e21_V_per_m2": -18.7, "asymmetry": 0.36, "isotope": "33S", "quadrupole_coupling_size_MHz": 31.5, "highest_NQR_line_MHz": 16.1}}}, "ground_state": {"method": "r²SCAN+rVV10", "program": "dft", "energy_above_hull_meV_per_atom": 204, "magnetic_order": "none"}, "notes_on_the_results": {"notes": ["By Löwdin's projections, O's p orbital along the axis of Vzz holds 1.37 electrons, and the two across it 1.81 each on average. These counts move charge from anions to cations, so they compare only between sites with like neighbours, and to about 0.03 electron. In our tests such counts followed large changes of a gradient, but not always those of about 10%."]}, "run_times": {"this_property": ["r²SCAN+rVV10 single point with electric field gradients (32 atoms, 120 k-points): 9 s on 16 vCPUs (AMD EPYC).", "r²SCAN+rVV10 single point (32 atoms, 120 k-points): 11 s on 16 vCPUs (AMD EPYC).", "Together these used 5.3 vCPU-minutes."]}}